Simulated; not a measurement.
{"formula": "LiVO2", "space_group": "R-3m", "property": "sound speeds, the Debye temperature, and rough estimates of the thermal conductivity", "method": {"name": "Christoffel's equation for sound, starting from the crystal as relaxed in rev-vdW-DF2", "program": "VASP 6.6.1", "in_general": "The elastic constants, from strained cells in the ground state's own method, give the speeds and the Debye temperature. Cahill's model gives the conductivity of a glass, and Slack's formula a rough one for the crystal, with no scattering calculated and the anharmonicity guessed from Poisson's ratio. In our test on 51 measured crystals, with r²SCAN's elastic constants, Slack's was typically off by a factor of 2.6, either way. The ground state's own program gives the stresses. Our own scripts fit the elastic constants to them, and apply the published formulas.", "caveats": ["The ground state's runs didn't search the filling of the open d or f shell, so a state of lower energy, perhaps with a gap, may have been missed."]}, "structure": {"cell": {"a": 2.839, "c": 14.782}, "sites": [["Li", "3a", 0, 0, 0], ["V", "3b", 0, 0, 0.5], ["O", "6c", 0, 0, 0.2459]], "relaxed_in": "rev-vdW-DF2", "starting_structure": "a calculated one from the Materials Project"}, "values": {"longitudinal_sound_speed_of_a_polycrystal_in_km/s": null, "shear_sound_speed_of_a_polycrystal_in_km/s": null, "Debye_mean_of_the_sound_speeds_in_km/s": null, "highest_sound_speed_in_any_direction_in_km/s": null, "lowest_sound_speed_in_any_direction_in_km/s": null, "acoustic_impedance_of_a_polycrystal_in_MRayl": null, "Debye_temperature_from_the_elastic_constants_in_K": null, "least_lattice_thermal_conductivity_at_300_K_by_Cahill's_model_in_W/(m_K)": null, "lattice_thermal_conductivity_at_300_K_by_Slack's_formula_in_W/(m_K)": null}, "notes_on_the_results": {"notes": ["Sound, from the elastic constants by VASP's rev-vdW-DF2: not settled, since a strained cell's calculation failed."]}, "run_times": {"this_calculation": ["The learned potential PET-OMat, finite-difference Hessian to precondition DFT's relaxation, 8 runs (16 atoms): 12 to 14 s each on 4 vCPUs (AMD EPYC), summing to 1.8 min.", "VASP, rev-vdW-DF2 relaxation in a fixed cell for the elastic constants, 6 runs (16 atoms, 1,320 k-points, spin-polarised): from 43 min (4 steps) to 3.9 h (6 steps) on 32 vCPUs, summing to 11 h.", "VASP, rev-vdW-DF2 relaxation in a fixed cell for the elastic constants, unfinished (16 atoms, 1,320 k-points, spin-polarised): 10 h on 32 vCPUs (AMD EPYC).", "Together these used 672 vCPU-hours."]}}